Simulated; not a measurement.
{"formula": "AgZnGaF6", "space_group": "P-31c", "property": "infrared spectrum", "method": {"name": "r²SCAN, from the harmonic vibrations at Γ and the Born charges", "program": "dft", "known_error": "In our tests of r²SCAN on 200 measured infrared and Raman lines of 41 crystals, half of the frequencies were within 1.6% and nine in ten within 7%, soft ones worst, but no intensity was compared with a measurement."}, "notes": ["By symmetry, the optical modes are 3A1g + 8Eg, seen in Raman spectra alone; 5A2u + 9Eu, seen in infrared spectra alone; and 4A1u + 5A2g, seen in neither.", "Only a few kinds of bond are examined in naming a mode's motion, so it may also stretch others.", "The lines are at their harmonic, transverse frequencies. Stability away from Γ wasn't calculated. Intensities are areas, averaged over directions and for a mole of the formula as it's written. A relative one has the largest as 100, and is null where symmetry forbids the line. Brackets give the direction of the field that is absorbed. Only the main shares of the kinetic energy are given.", "The remaining notes are on the crystal's structure and ground state.", "r²SCAN puts Cu's and Ag's filled d levels too high, so such a compound's gap is typically 1 to 2 eV too narrow, and can close."], "values": {"infrared_active_lines": 14, "strongest_line_cm-1": 370, "its_intensity_km_per_mol": 702, "total_intensity_km_per_mol": 1831, "highest_polar_longitudinal_frequency_cm-1": 534, "lines": [{"frequency_cm-1": 46, "symmetry": "Eg", "relative_intensity": null, "raman_active": true, "kinetic_energy": "F 46%, Ga 27%, Zn 27%"}, {"frequency_cm-1": 70, "symmetry": "A2g", "relative_intensity": null, "raman_active": false, "kinetic_energy": "F 52%, Ga 25%, Zn 23%"}, {"frequency_cm-1": 72, "symmetry": "Eu (⊥ c)", "relative_intensity": 0, "raman_active": false, "kinetic_energy": "Ag 97%"}, {"frequency_cm-1": 78, "symmetry": "A2u (∥ c)", "relative_intensity": 5, "raman_active": false, "kinetic_energy": "Ag 48%, F 43%"}, {"frequency_cm-1": 92, "symmetry": "Eu (⊥ c)", "relative_intensity": 7, "raman_active": false, "kinetic_energy": "Ag 69%, F 17%"}, {"frequency_cm-1": 105, "symmetry": "A1u", "relative_intensity": null, "raman_active": false, "kinetic_energy": "Ag 98%"}, {"frequency_cm-1": 108, "symmetry": "A2g", "relative_intensity": null, "raman_active": false, "kinetic_energy": "Zn 60%, Ga 25%"}, {"frequency_cm-1": 117, "symmetry": "A2u (∥ c)", "relative_intensity": 0, "raman_active": false, "kinetic_energy": "Zn 65%, Ga 18%"}, {"frequency_cm-1": 119, "symmetry": "Eu (⊥ c)", "relative_intensity": 0, "raman_active": false, "kinetic_energy": "F 94%"}, {"frequency_cm-1": 127, "symmetry": "Eg", "relative_intensity": null, "raman_active": true, "kinetic_energy": "F 97%"}, {"frequency_cm-1": 195, "symmetry": "A1u", "relative_intensity": null, "raman_active": false, "kinetic_energy": "F 98%"}, {"frequency_cm-1": 198, "symmetry": "A2u (∥ c)", "relative_intensity": 0, "raman_active": false, "kinetic_energy": "F 68%, Ga 20%"}, {"frequency_cm-1": 199, "symmetry": "Eu (⊥ c)", "relative_intensity": 27, "raman_active": false, "kinetic_energy": "F 79%, Zn 20%"}, {"frequency_cm-1": 200, "symmetry": "A2g", "relative_intensity": null, "raman_active": false, "kinetic_energy": "F 79%, Ga 21%"}, {"frequency_cm-1": 203, "symmetry": "A1g", "relative_intensity": null, "raman_active": true, "kinetic_energy": "F 100%"}, {"frequency_cm-1": 205, "symmetry": "Eg", "relative_intensity": null, "raman_active": true, "kinetic_energy": "F 80%, Zn 19%"}, {"frequency_cm-1": 249, "symmetry": "Eg", "relative_intensity": null, "raman_active": true, "kinetic_energy": "F 44%, Zn 38%, Ga 18%"}, {"frequency_cm-1": 253, "symmetry": "Eu (⊥ c)", "relative_intensity": 4, "raman_active": false, "kinetic_energy": "Zn 41%, F 32%, Ga 26%"}, {"frequency_cm-1": 277, "symmetry": "Eg", "relative_intensity": null, "raman_active": true, "kinetic_energy": "F 72%, Ga 25%"}, {"frequency_cm-1": 280, "symmetry": "Eu (⊥ c)", "relative_intensity": 16, "raman_active": false, "kinetic_energy": "F 83%, Ga 16%"}, {"frequency_cm-1": 354, "symmetry": "Eg", "relative_intensity": null, "raman_active": true, "kinetic_energy": "F 100%", "motion": "stretches Ga–F"}, {"frequency_cm-1": 355, "symmetry": "A2u (∥ c)", "relative_intensity": 33, "raman_active": false, "kinetic_energy": "F 74%, Zn 16%"}, {"frequency_cm-1": 365, "symmetry": "Eu (⊥ c)", "relative_intensity": 4, "raman_active": false, "kinetic_energy": "F 99%", "motion": "stretches Ga–F"}, {"frequency_cm-1": 369, "symmetry": "Eg", "relative_intensity": null, "raman_active": true, "kinetic_energy": "F 81%"}, {"frequency_cm-1": 370, "symmetry": "Eu (⊥ c)", "relative_intensity": 100, "raman_active": false, "kinetic_energy": "F 80%"}, {"frequency_cm-1": 388, "symmetry": "A2g", "relative_intensity": null, "raman_active": false, "kinetic_energy": "F 87%"}, {"frequency_cm-1": 434, "symmetry": "A1g", "relative_intensity": null, "raman_active": true, "kinetic_energy": "F 100%"}, {"frequency_cm-1": 434, "symmetry": "A1u", "relative_intensity": null, "raman_active": false, "kinetic_energy": "F 100%"}, {"frequency_cm-1": 463, "symmetry": "A2u (∥ c)", "relative_intensity": 33, "raman_active": false, "kinetic_energy": "F 76%, Ga 24%", "motion": "stretches Ga–F"}, {"frequency_cm-1": 483, "symmetry": "Eg", "relative_intensity": null, "raman_active": true, "kinetic_energy": "F 81%, Ga 17%", "motion": "stretches Ga–F"}, {"frequency_cm-1": 490, "symmetry": "Eu (⊥ c)", "relative_intensity": 31, "raman_active": false, "kinetic_energy": "F 83%, Ga 16%", "motion": "stretches Ga–F"}, {"frequency_cm-1": 521, "symmetry": "A1u", "relative_intensity": null, "raman_active": false, "kinetic_energy": "F 100%", "motion": "stretches Ga–F"}, {"frequency_cm-1": 522, "symmetry": "A1g", "relative_intensity": null, "raman_active": true, "kinetic_energy": "F 100%", "motion": "stretches Ga–F"}, {"frequency_cm-1": 525, "symmetry": "A2g", "relative_intensity": null, "raman_active": false, "kinetic_energy": "F 67%, Ga 28%", "motion": "stretches Ga–F"}]}, "structure": {"cell": {"a": 5.252, "c": 10.24}, "sites": [["Ag", "2b", 0, 0, 0], ["Zn", "2c", "1/3", "2/3", 0.25], ["Ga", "2d", "2/3", "1/3", 0.25], ["F", "12i", 0.019, 0.3823, 0.6467]], "relaxed_in": "r²SCAN", "starting_structure": "a calculated one from the Alexandria database"}, "ground_state": {"method": "r²SCAN", "program": "dft", "energy_above_hull_meV_per_atom": 20, "magnetic_order": "none"}, "notes_on_the_results": {"notes": ["The Born charges, as means over directions and each element's atoms, are 1.39 for Ag, 2.19 for Zn, 2.97 for Ga and −1.09 for F. A line's dipole needn't follow from the mean Born charges, since their principal values run from −1.38 to −0.67 for F."]}, "run_times": {"this_property": ["r²SCAN DFPT Γ-point phonons, permittivity and Born charges with their ground state (18 atoms, 75 k-points, further k-points of its own for the field's response): 47 s on 16 vCPUs (Intel Xeon)."]}}